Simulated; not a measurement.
{"formula": "FrAg3O2", "space_group": "P-3m1", "property": "refractive index and optical absorption", "method": {"name": "r²SCAN+rVV10 by independent particles, moved to HSE06's gap, without excitons, local fields, phonons or spin–orbit coupling", "program": "dft", "known_error": "In our tests on 54 crystals with direct gaps over 1.2 eV, it missed the refractive index measured below the gap by 3% on average, while Abbe numbers were about a quarter too high, and absorption near the edge was often only half the measured."}, "notes": ["The onsets share the error of HSE06's gap. In our tests on 80 compounds of Cu or Ag, HSE06 missed the measured gap by 0.35 eV on average, and was usually too narrow.", "Coordinates of k are in the reciprocal axes of the conventional cell.", "The remaining notes are on the crystal's structure and ground state.", "Nearly all the compounds of Fr from which the hull is built are copies of like elements' compounds, so a missing competing phase is likelier than usual.", "r²SCAN+rVV10 puts Cu's and Ag's filled d levels too high, so such a compound's gap is typically 0.8 to 1.5 eV too narrow, and can close."], "values": {"refractive_index_at_long_wavelengths": 2.12, "electronic_permittivity": 4.5, "refractive_index_at_589_nm": 2.24, "refractive_index_at_589_nm_by_polarisation": {"across c": 2.33, "along c": 2.05}, "birefringence_at_long_wavelengths": 0.209, "birefringence_at_589_nm": 0.282, "abbe_number": null, "onset_of_direct_absorption_at_1_per_μm_eV": 2.73, "onset_above_band_gap_eV": 0.23, "onset_of_direct_absorption_at_10_per_μm_eV": 3.62, "direct_absorption_at_589_nm_per_μm": 0, "efficiency_of_an_ideal_solar_cell_0.5_μm_thick_by_direct_absorption_percent": 7.1}, "structure": {"cell": {"a": 5.67, "c": 5.177}, "sites": [["Fr", "1a", 0, 0, 0], ["Ag", "3f", 0.5, 0, 0.5], ["O", "2d", "1/3", "2/3", 0.254]], "relaxed_in": "r²SCAN+rVV10", "starting_structure": "a guess, made by putting other elements into another crystal's structure, with its cell estimated from like compounds, by learned potentials and a fit to DFT's volumes"}, "ground_state": {"method": "r²SCAN+rVV10", "program": "dft", "energy_above_hull_meV_per_atom": 73, "magnetic_order": "none"}, "notes_on_the_results": {"notes": ["Every transition is moved up by 0.96 eV, which makes the least direct gap 2.70 eV, as in HSE06. The band gap in HSE06 is 2.50 eV, and without phonons nothing is absorbed between the two.", "The transition across r²SCAN+rVV10's least direct gap, at a point near k = (0, 0, 0.06), is weak: its Kane energy 2|p|²/m is 0.07 eV, as a mean over polarisations (0.11 across c and 0.00 along c). That is summed over the 2 transitions within about 0.03 eV of the lowest. The first transition at that point whose mean Kane energy is 1 eV or more lies 1.68 eV higher.", "Some polarisation reaches 1 per μm at 2.71 eV, and at 3.79 eV all of them do, a spread of 1.08 eV. By axis, it is first reached at 2.71 eV across c and 3.79 eV along c.", "Up to 10 eV, the mean ε₂, smoothed by 0.1 eV, has peaks of 6.9 at 4.5 eV, 6.6 at 5.0 eV, 6.8 at 5.6 eV and 2.9 at 8.4 eV.", "The mean index rises by 0.1188 from 656 to 486 nm, for an Abbe number of 10.4, which doesn't count, since the crystal absorbs at or near those wavelengths.", "Sunlight (AM1.5G) offers 6.2 mA/cm² above the band gap of 2.50 eV, of which a film 500 nm thick on a mirror, with no reflection at its front, absorbs 3.5 by direct transitions. With only the radiative loss of a perfect absorber with that gap, a film's efficiency would be 7.1%."]}, "run_times": {"this_property": ["HSE06 single point with band energies (6 atoms, 80 k-points, bands at 2 k-points): 16 s on 16 vCPUs (Intel Xeon).", "r²SCAN+rVV10 single point with independent-particle optics, 2 runs (6 atoms, 150 k-points): 18 s (1 k-point for the optics, 11 empty bands) and 4.2 min (28 empty bands, k·p interpolation between the k-points) on 4 vCPUs (Intel Xeon).", "Together these used 22 vCPU-minutes."]}}